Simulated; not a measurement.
{"what": "the Zr 3d XPS line, atom by atom", "series": ["the Zr 3d line in this stack, by the atom's bonds and depth, with typical atoms of the commonest and the most unlike bondings"], "stack": "orthorhombic Hf₀.₅Zr₀.₅O₂ between TiN(111) electrodes with 5.6 more O per nm²", "model": "The clean cell has 374 atoms and an area of 160 Å², with sides of 15.2 and 10.5 Å. It repeats the electrode and the oxide with no vacuum, so it's a shorted capacitor with two interfaces, whose outer planes of metal are 18.1 Å apart. The electrode is 7 atomic planes of rock-salt TiN(111), ending in Ti. It's strained by +1.6% and +1.3% in the plane, to fit the oxide, which has r²SCAN's lattice. The oxide has 9 O atoms beyond its formula for each interface. Its interior is polarised across the layers, from interface 2 towards interface 1, and its planes of Hf and Zr alternate. From interface 1 to 2, its planes of 12 cations have 20, 24, 25, 24, 24, 24 and 21 O atoms before, between and after them. The oxide's first layer at interface 1 is polarised the other way, which makes a head-to-head wall about 5 Å in, with an extra O atom. The learned potential PET-MAD annealed its faces from 2200 K, with springs that kept the electrode whole and the layers from mixing. r²SCAN took the lowest of 3 such stacks, tried 14 local disturbances on it (none of the last round lowered it by over 0.06 eV), and relaxed its atoms and period. It is one model, and a real interface has many structures. The Zr atoms at the head-to-head wall can trap electrons, which then count in the charge state of a defect beside them.", "method": "XPS binding energies by ΔSCF in VASP 6.6.1, with plane waves to 420 eV and PAW potentials, in the meta-GGA r²SCAN, the meta-GGA LAK and the GGA PBEsol, each self-consistent. A binding energy is the total energy with one core electron taken from one atom, less the ground state's, with the atoms held. The valence electrons relax about the hole. The hole is spherical and has no spin, and the other core electrons are frozen, so there are no multiplets, spin–orbit splittings, satellites or widths. The structures were relaxed beforehand in our DFT code's r²SCAN. The runs have the one k-point (¼, ¼, 0), 0.2 eV of Gaussian smearing and no spin. The electron goes to the Fermi level, so the cell stays neutral. The hole's periodic images are removed by this study's own model of a Gaussian charge between grounded plates, with the oxide's calculated optical permittivity. The metal's electrons screen the hole, partly on its own atom, whose gain is counted in the bands within about 1 eV of the Fermi level. Holes are made only in the metal and within about 5.5 Å of it, since in so small a cell a further one and its images can pull the oxide's conduction band down to the Fermi level. The PAW files are Hf_sv_GW, N, O, Ti_sv and Zr_sv. Where mixing didn't settle, a run went on by direct minimisation, and any error from FEXCP is that first try's.", "known_errors": "Against measurements, this study's HSE06 values (r²SCAN's at metals) were off on average by 0.32 eV (28.4%) in 55 shifts of atoms at interfaces or defects (with the right sign in 50 of the 51 of 0.3 eV or more), 0.33 eV (12.1%) in 16 shifts between layers (with the right sign in 16 of the 16 of 0.3 eV or more) and 0.42 eV (42% of a typical shift of 1 eV) in 38 lines counted from another element's or from a metal's Fermi level. Our marks are 25% with nine right signs in ten for each of the first two groups, and 0.5 eV for the third. By those, the first misses. Without GeO₂'s values, whose miss led us to change Ge's PAW file, the first group was 0.29 eV (26.6%) off, and the first misses. 49 more measured values have no calculated one. A measured peak's assignment to a bonding is itself often inferred, and some were measured on another shell, as Ga's and Ge's 3d. As a test of the frozen core, HSE06's shifts between gas molecules were set against all-electron ΔSCF in PySCF: Zr 3d was, in one shift, 0.09 eV (4%) too large. The oxide's binding energies include this model's interface dipole, and are probably too high: against 18 measurements, such stacks' barriers for electrons in our DFT code's HSE06 were 0.8 eV off on average (25%) with oxidised interfaces and 1.3 eV (42%) with stoichiometric ones, mostly too low. In r²SCAN, in two stacks on Ru, a 4 × 4 mesh of k-points lowered the metal's line by 0.12 to 0.13 eV, which can be most of a metal atom's shift, and six of the oxide's by up to 0.06 eV (6% of a shift of 1 eV). In four stacks, twice the area moved eight of the oxide's lines by −0.07 to +0.12 eV. It raised most those whose hole draws part of an electron into the oxide, as happens where the barrier is low. ", "notes": ["No value is given where the hole and its periodic images pull an empty level of the oxide down to the Fermi level, and so draw electrons from the metal, which sudden photoemission need not do. That is so in r²SCAN, LAK and PBEsol for Zr199, Zr193 and Zr194, and in r²SCAN for Zr342.", "A hole within 3.5 Å of the metal can take much of an electron from it. Its value is then that of this well-screened state, which lies up to about 1 eV under the poorly screened one, may hold only part of the line's intensity, and doesn't count in a mean line. That is so in LAK and PBEsol for Zr342, and in r²SCAN, LAK and PBEsol for Zr336."], "conventions": "A shift is positive where the binding energy is higher, and counts from a layer's mean line in the clean stack: Zr 3d from that of the orthorhombic Hf₀.₅Zr₀.₅O₂. A mean line is that of the layer's regular inner atoms, with their mean initial state and the mean screening of up to three of them. In the oxide they are those 3 to 5.5 Å from the metal, which screens them more than it would a thick film, and so unevenly that this zero is uncertain by a few tenths of an eV. A shift's initial-state part is that of the core's Kohn–Sham level in the ground state, and its final-state part is the rest, which comes from how the hole is screened. Each binding energy is calculated as a difference from the same line in a gas. A shift uses no measured value. Bader charges are our DFT code's, in r²SCAN, without the hole. Atoms keep their numbers in the clean stack. A depth counts from the plane that divides two layers, which an interface's own atoms can lie on either side of.", "mean_lines": [{"line": "Zr 3d", "layer": "orthorhombic Hf₀.₅Zr₀.₅O₂", "inner_atoms": 12, "of_which_a_hole_counts_in_the_mean": 0, "shift_eV": "the zero", "standard_deviation_of_their_initial_state_shifts_in_PBEsol_eV": 0.15}], "atoms_with_a_hole": [{"atom": "Zr199", "place": "5.0 Å into the orthorhombic Hf₀.₅Zr₀.₅O₂ from the electrode's outer plane at interface 1", "bonds_angstrom": {"O223": 2.124, "O185": 2.13, "O188": 2.134, "O169": 2.208, "O201": 2.214, "O165": 2.22, "O206": 2.22, "O151": 2.361}, "bader_charge": 2.66}, {"atom": "Zr194", "place": "5.0 Å into the orthorhombic Hf₀.₅Zr₀.₅O₂ from the electrode's outer plane at interface 1", "bonds_angstrom": {"O218": 2.102, "O182": 2.16, "O168": 2.175, "O203": 2.179, "O171": 2.243, "O181": 2.257, "O208": 2.266}, "bader_charge": 2.27}, {"atom": "Zr193", "place": "5.4 Å into the orthorhombic Hf₀.₅Zr₀.₅O₂ from the electrode's outer plane at interface 1", "bonds_angstrom": {"O217": 2.045, "O209": 2.134, "O175": 2.135, "O183": 2.218, "O182": 2.22, "O211": 2.339, "O220": 2.38}, "bader_charge": 2.47}, {"atom": "Zr342", "place": "2.9 Å into the orthorhombic Hf₀.₅Zr₀.₅O₂ from the electrode's outer plane at interface 2", "bonds_angstrom": {"O330": 1.988, "O368": 2.034, "O316": 2.069, "O329": 2.139, "O319": 2.258, "O355": 2.346}, "bader_charge": 2.63, "Zr 3d binding energy from the Fermi level, less that of gaseous ZrF₄ from the vacuum, eV": {"LAK": -8.88, "PBEsol": -8.87}}, {"atom": "Zr336", "place": "2.7 Å into the orthorhombic Hf₀.₅Zr₀.₅O₂ from the electrode's outer plane at interface 2", "bonds_angstrom": {"O350": 2.014, "O324": 2.102, "O323": 2.224, "O367": 2.234, "O310": 2.307, "O374": 2.372, "O346": 2.399, "O313": 2.544}, "bader_charge": 2.49, "Zr 3d binding energy from the Fermi level, less that of gaseous ZrF₄ from the vacuum, eV": {"r²SCAN": -9.48, "LAK": -9.45, "PBEsol": -9.33}, "its_gain_of_electrons_with_the_hole_in_r²SCAN": 0.72}], "PBEsol's initial-state shifts of all the Zr atoms, with no hole": [{"layer": "orthorhombic Hf₀.₅Zr₀.₅O₂", "bonded_to": "six O", "atoms": 4, "mean_eV": -0.2, "range_eV": [-0.37, -0.08]}, {"layer": "orthorhombic Hf₀.₅Zr₀.₅O₂", "bonded_to": "seven O", "atoms": 28, "mean_eV": -0.07, "range_eV": [-0.5, 0.12]}, {"layer": "orthorhombic Hf₀.₅Zr₀.₅O₂", "bonded_to": "eight O", "atoms": 4, "mean_eV": 0.05, "range_eV": [-0.54, 0.29]}], "median minutes for one hole on 32 CPUs, with each functional starting from the last one's orbitals": {"PBEsol": 25.9, "r²SCAN": 24.6, "LAK": 24.6}, "run_times": ["single points of the ground state in VASP, in PBEsol, then r²SCAN, then LAK (374 atoms): 4,543 s on 32 vCPUs (AMD EPYC).", "single points with a core hole in VASP, in PBEsol, then r²SCAN, then LAK, 5 runs (374 atoms): 2,725 to 6,267 s each on 32 vCPUs (AMD EPYC, Intel Xeon)."]}